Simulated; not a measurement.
{"formula": "Na3VB6O13", "space_group": "P2_12_12_1", "property": "a calculation that gave no result", "of": "a U for most anions' p and metals' d shells, and the gap", "method": {"name": "ACBN0, starting from the crystal as relaxed in r²SCAN", "program": "Octopus 16.4", "in_general": "ACBN0 gives most anions' p shells and most metals' filled or filling d shells a U, from their Hartree–Fock energy, self-consistently in PBEsol without spin–orbit coupling. Its orbitals aren't orthogonalised, which can change gaps by 1 eV. A magnet starts from its ground state's order, and its orbitals' states aren't searched. On 67 crystals, four magnetic, our tests missed measured gaps by 0.5 eV on average, and by up to 2.4. Our own scripts read the gaps from them."}, "notes": ["Its times may leave out other runs that it had begun."], "structure": {"cell": {"a": 7.657, "b": 10.181, "c": 12.463}, "sites": [["Na", "4a", 0.1306, 0.0046, 0.0196], ["Na", "4a", 0.2326, 0.291, 0.2638], ["Na", "4a", 0.243, 0.7261, 0.2621], ["V", "4a", 0.0502, 0.989, 0.7466], ["B", "4a", 0.0327, 0.6299, 0.0778], ["B", "4a", 0.033, 0.3707, 0.0767], ["B", "4a", 0.094, 0.0014, 0.2741], ["B", "4a", 0.1972, 0.2739, 0.5056], ["B", "4a", 0.1997, 0.7261, 0.5047], ["B", "4a", 0.2258, 0.5015, 0.9424], ["O", "4a", 0.0259, 0.8439, 0.8027], ["O", "4a", 0.0293, 0.1174, 0.3111], ["O", "4a", 0.0436, 0.0992, 0.8432], ["O", "4a", 0.0353, 0.8846, 0.3138], ["O", "4a", 0.1066, 0.8395, 0.497], ["O", "4a", 0.1117, 0.5003, 0.0414], ["O", "4a", 0.1138, 0.1574, 0.4916], ["O", "4a", 0.122, 0.5169, 0.8442], ["O", "4a", 0.1561, 0.3856, 0.4484], ["O", "4a", 0.1663, 0.7285, 0.0761], ["O", "4a", 0.1696, 0.2737, 0.0794], ["O", "4a", 0.1746, 0.6207, 0.4372], ["O", "4a", 0.2243, 0.0013, 0.1978]], "relaxed_in": "r²SCAN", "starting_structure": "a measured one from the Crystallography Open Database"}, "notes_on_the_results": {"notes": ["The calculation was stopped at our limit on time or memory, which doesn't show that ACBN0 fails here."]}, "run_times": {"this_calculation": ["Octopus, PBEsol ACBN0 self-consistent DFT+U ground state, unfinished (92 atoms, 2×2×2 k-mesh, 46×60×74 real-space grid): 9.8 h on 60 vCPUs (Intel Xeon)."]}}